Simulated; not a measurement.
{"formula": "K2ZrSe3", "space_group": "Cmcm", "property": "Bader charges", "method": {"name": "r²SCAN+rVV10, with Bader's analysis of the density", "program": "our DFT code", "known_error": "In our tests on over 100 crystals, our DFT code's and VASP's mean charges of an element differed by 0.01 e in the median, and by about 0.3 e at most, in perchlorates, where our DFT code's match a calculation with all the electrons."}, "notes": ["Sites are numbered by element in the order of the structure's list, and are given only where an element's atoms differ by 0.05 e or more.", "A Bader charge is not an oxidation state: in a salt it's usually smaller, and in an alloy it also counts how the atoms share the space.", "Our own script averages the atoms' charges, and gives any maximum of the density on a bond between two like atoms of a non-metal or metalloid to those atoms.", "The remaining notes are on the crystal's structure and ground state.", "The gap in r²SCAN+rVV10 is typically 20 to 30% too narrow, by our tests."], "structure": {"cell": {"a": 12.277, "b": 8.726, "c": 7.121}, "sites": [["K", "8g", 0.1615, 0.1699, 0.25], ["Zr", "4c", 0, 0.5891, 0.25], ["Se", "4c", 0, 0.8705, 0.25], ["Se", "8e", 0.3521, 0, 0]], "relaxed_in": "r²SCAN+rVV10", "starting_structure": "a calculated one from the Alexandria database"}, "values": {"mean_charges_e": {"K": 0.83, "Zr": 1.96, "Se": -1.21}, "charges_of_unlike_sites_e": {"Se1": -1.17, "Se2": -1.22}, "mean_basin_volumes_Å3": {"K": 23.3, "Zr": 14.9, "Se": 43.1}}, "ground_state": {"method": "r²SCAN+rVV10", "program": "our DFT code", "energy_above_hull_meV_per_atom": 29, "magnetic_order": "none"}, "notes_on_the_results": {"notes": ["The remaining notes are on the crystal's structure and ground state.", "The crystal lies 29 meV per atom above another structure of this formula, one built by analogy with a form of Na₂ZrSe₃, in space group C2/m."]}, "run_times": {"this_property": ["Our DFT code, r²SCAN+rVV10 single point with Bader charges (12 atoms, 120 k-points): 46 s on 4 vCPUs (Intel Xeon)."]}}